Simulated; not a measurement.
{"formula": "Rb3TiCl4F2", "space_group": "I4/mmm", "property": "refractive index and optical absorption", "method": {"name": "r²SCAN+U+rVV10 by independent particles, moved to HSE06's gap, without excitons, local fields, phonons or spin–orbit coupling", "program": "dft", "known_error": "We have no test on magnets, and in our tests on 54 other crystals with direct gaps over 1.2 eV, it missed the refractive index measured below the gap by 3% on average."}, "notes": ["In a magnet one shift for all transitions is crude, and those within an ion's own shell, which colour many such crystals, are missing.", "The onsets share the error of HSE06's gap. In our tests on 44 magnetic insulators of 3d metals, HSE06 missed the measured gap, mostly an edge of absorption, by 0.7 eV on average, and was usually too wide.", "The remaining notes are on the crystal's structure and ground state.", "In our tests on five chlorides and bromides, the gap in r²SCAN with a U was up to 1.5 eV too narrow. We have tested no fluoride, whose gap may be several eV too narrow.", "r²SCAN+U+rVV10 can choose the wrong magnetic order, or give one to a crystal that really has none.", "A U can give moments to a compound with one d electron that really has none, as it does the metal SrVO₃, and VO₂, whose ions really pair."], "caution": "Some of these results are doubtful; see the notes after them.", "values": {"refractive_index_at_long_wavelengths": 1.59, "electronic_permittivity": 2.51, "refractive_index_at_589_nm": 1.6, "refractive_index_at_589_nm_by_polarisation": {"across c": 1.61, "along c": 1.58}, "birefringence_at_long_wavelengths": 0.031, "birefringence_at_589_nm": 0.035, "abbe_number": 47, "onset_of_direct_absorption_at_1_per_μm_eV": 4.86, "onset_above_band_gap_eV": 1.16, "onset_of_direct_absorption_at_10_per_μm_eV": 6.32, "direct_absorption_at_589_nm_per_μm": 0, "efficiency_of_an_ideal_solar_cell_0.5_μm_thick_by_direct_absorption_percent": 0.0}, "structure": {"cell": {"a": 7.837, "c": 8.944}, "sites": [["Rb", "2a", 0, 0, 0], ["Rb", "4d", 0, 0.5, 0.25], ["Ti", "2b", 0, 0, 0.5], ["Cl", "8h", 0.2756, 0.2756, 0], ["F", "4e", 0, 0, 0.2917]], "relaxed_in": "r²SCAN+U+rVV10 (U = 1.4 eV on Ti)", "starting_structure": "a calculated one, made by putting other elements into a structure from the Materials Project or the Crystallography Open Database and relaxing it with the learned potential PET-OMat"}, "ground_state": {"method": "r²SCAN+U+rVV10", "program": "dft", "energy_above_hull_meV_per_atom": 20, "magnetic_order": "antiferromagnetic", "kind_of_order_is_decided_in_this_method": false}, "notes_on_the_results": {"notes": ["Every transition is moved up by 1.07 eV, which makes the least direct gap 3.70 eV, as in HSE06. That is also its band gap.", "The transition across r²SCAN+U+rVV10's least direct gap is forbidden or nearly so: its Kane energy 2|p|²/m is under 0.01 eV. No transition at that point up to 3.0 eV higher has a mean Kane energy of 1 eV.", "Direct absorption that is under 1 per μm, but can still matter in a thick piece, begins at the least direct gap of 3.70 eV.", "Some polarisation reaches 1 per μm at 4.85 eV, but from 4.94 to 6.10 eV none does, and only at 6.19 eV do they all. By axis, it is first reached at 4.85 eV across c and 6.19 eV along c. In between, the strongest absorption falls back to 0.09 per μm, at 5.12 eV.", "Up to 11 eV, the mean ε₂, smoothed by 0.1 eV, has peaks of 0.44 at 6.4 eV, 3.2 at 7.5 eV, 2.5 at 8.4 eV and 3.4 at 9.9 eV.", "A weaker band lies below the main absorption, and the onset at 1 per μm may be either's.", "The remaining notes are on the crystal's structure and ground state.", "The magnetic order is undecided, since the lowest states are too close to rank with confidence. The spins lie 7.1 Å or more apart and hardly couple, so they would be paramagnetic at all but the lowest temperatures.", "The gap depends on the order: in r²SCAN+U+rVV10 and on the same k-points, another state, with a net moment of 1.0 μB per formula unit, has a gap that is 0.06 eV narrower."]}, "run_times": {"this_property": ["HSE06 single point with band energies (20 atoms, 16 k-points, bands at 3 k-points, spin-polarised): 61 s on 16 vCPUs (Intel Xeon).", "r²SCAN+U+rVV10 single point with independent-particle optics (20 atoms, 96 k-points, 24-point k-mesh for the optics, 189 bands, k·p interpolation between the k-points, spin-polarised): 2.1 min on 16 vCPUs (Intel Xeon).", "r²SCAN+U+rVV10 single point with independent-particle optics (20 atoms, 96 k-points, 1 k-point for the optics, 52 empty bands, spin-polarised): 60 s on 16 vCPUs (Intel Xeon).", "Together these used 66 vCPU-minutes."]}}